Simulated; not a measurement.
{"formula": "Ca(N3)2·2H2O", "space_group": "P2_1/c", "property": "band gap under pressure", "method": {"name": "r²SCAN+rVV10, from cells of slightly less and more volume with the shape and atoms relaxed, at 0 K", "program": "dft", "known_error": "In our tests of r²SCAN on nine mostly stiff crystals without moments, the gap's dE/d ln V was on average 1.0 eV from the measured one and its dE/dP 7 meV per GPa, though a soft crystal's error per GPa can be many times that."}, "notes": ["Its molecules, chains or layers are only weakly bound to one another, so the modulus, and any slope per GPa, is rough.", "The remaining notes are on the crystal's structure and ground state.", "r²SCAN makes azides too stable beside N₂. So an azide can seem stable though the real one would release energy by giving off N₂.", "The gap in r²SCAN+rVV10 is typically 20 to 30% too narrow, by our tests."], "caution": "Some of these results are doubtful; see the notes after them.", "values": {"gap_slope_with_pressure_meV_per_GPa": 5.3, "gap_slope_with_log_volume_eV": -0.22, "least_direct_gap_slope_with_log_volume_eV": -0.37, "hydrostatic_bulk_modulus_GPa": 40.9}, "structure": {"cell": {"a": 7.819, "b": 6.017, "c": 11.688, "beta": 111.74}, "sites": [["Ca", "4e", 0.1693, 0.2465, 0.4879], ["O", "4e", 0.0111, 0.0883, 0.6168], ["O", "4e", 0.1361, 0.5822, 0.6108], ["N", "4e", 0.2015, 0.5727, 0.3546], ["N", "4e", 0.3214, 0.1124, 0.3404], ["N", "4e", 0.3599, 0.6027, 0.373], ["N", "4e", 0.3583, 0.5846, 0.0992], ["N", "4e", 0.4816, 0.1003, 0.3707], ["N", "4e", 0.486, 0.1261, 0.1093], ["H", "4e", 0.0743, 0.7013, 0.8718], ["H", "4e", 0.0898, 0.0423, 0.7012], ["H", "4e", 0.1881, 0.5215, 0.6952], ["H", "4e", 0.229, 0.6942, 0.6089]], "relaxed_in": "r²SCAN+rVV10", "starting_structure": "a measured one from the Crystallography Open Database"}, "ground_state": {"method": "r²SCAN+rVV10", "program": "dft", "energy_above_hull_meV_per_atom": 239, "band_gap_eV": 4.65, "magnetic_order": "none"}, "notes_on_the_results": {"notes": ["With 2% less and more volume (steps of 0.02 in ln V), and the shape and atoms relaxed, the pressure changes by +0.86 and −0.77 GPa, which is a bulk modulus of 40.9 GPa. Each 1% of volume changes a by 0.13%, b by 0.37% and c by 0.59%, and the angles too.", "The r²SCAN+rVV10 gap changes by +3 meV when squeezed and by −6 meV when stretched, so dE/d ln V is −0.22 eV and dE/dP is 5.3 meV per GPa. The two sides differ, so that slope is rough.", "The least direct gap changes by +4 meV when squeezed and by −11 meV when stretched, so its dE/d ln V is −0.37 eV and its dE/dP is 9.0 meV per GPa. The two sides differ, so that slope is rough.", "A slope of under 1 eV in the volume is within the method's error, so even its sign is unsure."]}, "run_times": {"this_property": ["r²SCAN+rVV10 relaxation in a fixed cell, 7 runs (52 atoms, 72 k-points): from 21 s (1 step) to 50 s (6 steps) on 16 vCPUs (AMD EPYC), summing to 3.5 min.", "r²SCAN+rVV10 single point with band energies, 3 runs (52 atoms, 24 k-points, bands at 44 k-points): 14 to 31 s each on 16 vCPUs, summing to 62 s.", "Together these used 72 vCPU-minutes."]}}